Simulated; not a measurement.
{"fragment": "CH2C(CH2)OH", "formula": "C3H5O", "face": "Ir(111)", "about": "Part of a network of reactions for the thermal atomic layer deposition of Ir on itself. The slab was cut from the crystal at rev-vdW-DF2's lattice (a = 3.859 Å), and is 11.1 Å thick, with its lowest 67% of atoms held. In rev-vdW-DF2's tests of this slab with Cl, CO and an adatom, a finer k-mesh than the energies' moved an energy of adsorption by up to 0.02 eV (1.0%), a wider cell (where the site was the same) by 0.05 eV (2.3%), and more held layers by 0.06 eV (2.9%), where the percentages are of those energies' mean size.", "method": "Plane-wave PAW DFT. rev-vdW-DF2 made the structures and vibrations, from starts that learned potentials proposed, and r²SCAN+rVV10, optB88-vdW and RPBE are single points on those structures. optB88-vdW is close kin to rev-vdW-DF2, so their agreement shows little, and RPBE has no dispersion, so it binds large fragments too weakly. A star marks what is adsorbed. Each fragment is alone in its cell on a clean face, where a film that grows is crowded and rough. Energies are electronic, with no zero-point energy unless they say so. The slab is Ir96, with its lowest 64 atoms held, in a cell of 1.03 nm² by 27.5 Å, with a dipole correction. Its k-mesh is 2×2 shifted for structures and 3×3 shifted for energies, which are extrapolated from a Gaussian smearing of 0.2 eV. Each energy had a search for lower electronic states. rev-vdW-DF2's also tested for a magnet, and the other methods have spin only where it found one. Free molecules and solids were relaxed in rev-vdW-DF2 too, in cells and meshes of their own, and each method has one cutoff for them and the slab. Atoms count as bonded within 1.22 times the sum of their covalent radii plus 0.1 Å, and hollows of different stacking aren't told apart. Wavenumbers are with the slab held still, so by the reduced mass the stretch of a bond to one of its atoms is too low, by up to about half where that atom is much the lighter.", "search": "The learned potential PET-MAD relaxed 112 starts, which were made by docking it at random sites. It then tried 64 changes to the lowest. Another learned potential relaxed 144 more starts. DFT relaxed 2 of the proposed structures.", "known_errors": ["Against 9 binding energies of H, O and small molecules on Ru, Rh and Ir, derived from measurements, the mean absolute error was 0.33 eV (29% of the mean size) in rev-vdW-DF2, 0.49 (43%) in r²SCAN+rVV10, 0.33 (29%) in optB88-vdW and 0.29 (25%) in RPBE. In rev-vdW-DF2, all of them were too strong. RPBE's error is mostly that of NH₃ and two alkanes, which it binds too weakly or not at all. In rev-vdW-DF2, 7 differences between them of over 0.2 eV (0.61 on average) were 25% off, and 100% had the right sign. So rev-vdW-DF2 missed our pass mark (0.2 eV and 25%, with differences under 50% off and 85% right in sign). Trends between faces are barely tested. No measured case had a halogen, a precursor or a large ligand, or was on Mo or a compound.", "A random 75 early fragments were searched again, about three times as hard and from another seed. In rev-vdW-DF2 that found a state over 0.1 eV lower (3% of a mean formation energy) in 6 of them, by at most 0.8 eV. The larger ones among them had had about 50 to 65 starts on PET-MAD, where later ones have 112."], "formation_energy_eV": {"reaction": "3 CH4(g) + H2O(g) → CH2C(CH2)OH* + 4.5 H2(g)", "rev-vdW-DF2": 2.04, "r²SCAN+rVV10": 2.12, "optB88-vdW": 2.04, "RPBE": 3.6, "range": "1.56 eV, 64% of their mean size (0.08 eV without RPBE)", "signs": "agree"}, "in_rev-vdW-DF2": {"bonded": "C to 1 Ir (×2)", "bonds_to_the_slab_Å": {"C1–Ir(s)": [2.18], "C5–Ir(s)": [2.18]}, "own_bonds_Å": {"C1–H2": 1.1, "C1–H3": 1.09, "C1–C4": 1.44, "C4–C5": 1.44, "C5–H6": 1.09, "C5–H7": 1.09, "C4–O8": 1.35, "O8–H9": 0.98}, "bader_charge_e": 0.06, "bader_charges_e": {"C1": -0.1, "H2": 0.04, "H3": 0.06, "C4": 0.55, "C5": -0.09, "H6": 0.05, "H7": 0.06, "O8": -1.08, "H9": 0.57}, "work_function_eV": {"clean": 5.75, "with_it": 4.82}, "d_band_centre_of_the_bonded_atoms_when_clean_eV": -2.13, "largest_move_of_a_slab_atom_Å": 0.11, "wavenumbers_cm-1": "68 92 124 140 360 386 404 491 560 620 738 766 858 942 983 1003 1026 1156 1328 1372 1434 1455 2996 3006 3069 3084 3480", "poses_and_their_eV_above_it_on_the_structures_mesh": [["C to 1 Ir (×2)", 0.0], ["C to 1 Ir (×3)", 0.26]], "structure_Å": "C1 0.00 0.00 2.28; H2 -0.02 -1.00 2.72; H3 -0.89 0.59 2.52; C4 1.24 0.71 2.43; C5 1.40 2.13 2.28; H6 0.53 2.71 2.58; H7 2.34 2.51 2.70; O8 2.37 0.03 2.72; H9 2.21 -0.93 2.64; Ir(s) 0.09 -0.15 0.10; Ir(s) 1.49 2.25 0.11"}, "run_times": ["a search for a fragment's poses with the learned potential PET-MAD (105 atoms): 584 s on 16 vCPUs (AMD EPYC).", "relaxations with a learned potential, and not DFT (105 atoms): 23 s on one shared H100.", "rev-vdW-DF2 relaxation of a slab, 3 runs (96 to 105 atoms): 58 to 178 s each on 16 vCPUs (AMD EPYC).", "rev-vdW-DF2 single point on a slab, with a search for lower electronic states, 3 runs (96 to 105 atoms): 30 to 627 s each on 16 vCPUs (AMD EPYC).", "r²SCAN+rVV10 single point on a slab, with a search for lower electronic states, 2 runs (96 to 105 atoms): 206 to 373 s each on 16 vCPUs (AMD EPYC).", "optB88-vdW single point on a slab, with a search for lower electronic states, 2 runs (96 to 105 atoms): 52 to 132 s each on 16 vCPUs (AMD EPYC).", "RPBE single point on a slab, with a search for lower electronic states, 2 runs (96 to 105 atoms): 39 to 87 s each on 16 vCPUs (AMD EPYC).", "rev-vdW-DF2 force constants of an adsorbate by finite differences in the DFT code, 2 runs (105 atoms): 776 to 971 s each on 16 vCPUs (AMD EPYC)."]}